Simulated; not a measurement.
{"formula": "FeSO4", "space_group": "Cmcm", "property": "dielectric response", "method": {"name": "r²SCAN+U (U = 2.5 eV on Fe) finite displacements for the vibrations and the Born charges, by forces and Berry phases, and HSE06 perturbation theory for the electronic permittivity, at 0 K, in its magnetic order", "program": "dft", "known_error": "In our tests of this method on magnetic insulators in which HSE06 gave a value, most of them with a U, the electronic permittivity was typically 5% from the measured one (12 crystals, whose mean errors reached 10%), and the static one typically 7% (15, many measured at room temperature, whose mean errors reached 21%)."}, "notes": ["Perturbation theory here doesn't take r²SCAN with spin, so the electronic permittivity is HSE06's, on the same structure.", "The indices and the reflectance, at normal incidence, hold well below the gap and above the vibrations, and the polarisability is by Clausius and Mossotti's relation. A single permittivity is a mean over directions, and the single index and the reflectance follow from the mean electronic permittivity. The principal indices are listed lowest first, and the birefringence is their spread.", "Tensors have x along a and y in the plane of a and b, and a Born tensor is that of the atom at its site's listed position, with a row for each direction of the field. An element's sites are numbered in the structure's order.", "The listed frequencies are harmonic, at Γ and transverse, with each degenerate set given once. Stability away from Γ wasn't calculated.", "The remaining notes are on the crystal's structure and ground state.", "In our tests on oxides, the gap in r²SCAN with a U missed measured ones by 0.5 eV on average, and was about as often too wide as too narrow.", "r²SCAN+U can choose the wrong magnetic order, or give one to a crystal that really has none."], "structure": {"cell": {"a": 5.274, "b": 8.015, "c": 6.606}, "sites": [["Fe", "4a", 0, 0, 0], ["S", "4c", 0, 0.349, 0.25], ["O", "8f", 0, 0.2483, 0.0651], ["O", "8g", 0.2312, 0.4571, 0.25]], "relaxed_in": "r²SCAN+U (U = 2.5 eV on Fe)", "starting_structure": "a calculated one from the Materials Project"}, "values": {"static_permittivity": 7.22, "electronic_permittivity": 2.84, "ionic_permittivity": 4.38, "refractive_index": 1.69, "principal_refractive_indices": [1.676, 1.688, 1.692], "birefringence": 0.016, "reflectance_below_the_gap": 0.065, "electronic_polarisability_Å3_per_formula_unit": 6.34, "static_permittivity_tensor": [[9.36, 0, 0], [0, 5.93, 0], [0, 0, 6.37]], "electronic_permittivity_tensor": [[2.86, 0, 0], [0, 2.85, 0], [0, 0, 2.81]], "born_charges_e": [{"site": "Fe", "mean": 2.5, "tensor": [[2.34, 0, 0], [0, 2.73, -0.28], [0, 0.48, 2.43]]}, {"site": "S", "mean": 3.93, "tensor": [[4.26, 0, 0], [0, 3.93, 0], [0, 0, 3.59]]}, {"site": "O1", "mean": -1.54, "tensor": [[-0.96, 0, 0], [0, -1.92, -0.77], [0, -0.85, -1.74]]}, {"site": "O2", "mean": -1.67, "tensor": [[-2.34, -0.8, 0], [-0.85, -1.41, 0], [0, 0, -1.27]]}], "infrared_active_frequencies_cm-1": [131, 141, 186, 196, 237, 300, 332, 469, 587, 589, 667, 984, 1024, 1114, 1151], "permittivity_that_each_adds": [0.4, 0.3, 0.42, 1.46, 0.32, 0.37, 0.25, 0.06, 0.03, 0.05, 0.07, 0.03, 0.28, 0.19, 0.15], "other_optical_frequencies_cm-1": [133, 137, 145, 201, 210, 217, 263, 328, 444, 470, 479, 587, 590, 671, 987, 1009, 1097, 1222], "highest_polar_longitudinal_frequency_cm-1": 1246}, "measured": ["Measured on FeSO4 (phase not stated): static permittivity 14.2 (288 K)."], "ground_state": {"method": "r²SCAN+U", "program": "dft", "energy_above_hull_meV_per_atom": 0, "magnetic_order": "antiferromagnetic"}, "notes_on_the_results": {"notes": ["Of the 4.38 that the ions add to the mean permittivity, 1.46 comes from the vibration at 196 cm⁻¹ (kinetic energy 50% Fe and 46% O), 0.42 from that at 186 cm⁻¹ (75% Fe, 14% O and 11% S) and 0.40 from that at 131 cm⁻¹ (87% O and 12% Fe). The polar vibrations' mean frequency, weighted by what each adds and taken over inverse squares, is 207 cm⁻¹.", "The lowest optical vibration's kinetic energy is 87% O and 12% Fe, and the highest one's 56% O and 44% S.", "The structure's symmetry forbids piezoelectricity.", "For comparison, the crystal was relaxed again and calculated wholly in PBEsol, with a U of 3.5 eV on Fe. Its volume there is 0.4% smaller. That gives a mean electronic permittivity of 3.18 and a static one of 8.12, with the lowest vibration at 127 cm⁻¹. That relaxation, and any run in PBEsol with phonons or Berry phases, count in this record's times, but not in its values."]}, "run_times": {"this_property": ["r²SCAN+U finite-difference Γ-point phonons with their ground state (24 atoms, 36 k-points, spin-polarised): 12 min on 16 vCPUs (AMD EPYC).", "r²SCAN+U single point with Berry-phase polarisation, 3 runs (24 atoms, 60 k-points, spin-polarised): 3.9 to 8.3 min each on 4 vCPUs (Intel Xeon), summing to 20 min.", "r²SCAN+U single point with Berry-phase polarisation, 11 runs (24 atoms, 60 k-points, spin-polarised): 50 s to 2.1 min each on 16 vCPUs (AMD EPYC), summing to 18 min.", "HSE06 single point (24 atoms, 12 k-points, spin-polarised): 2.4 min on 16 vCPUs (AMD EPYC).", "HSE06 DFPT permittivity and Born charges with their ground state (24 atoms, 12 k-points, spin-polarised): 9.7 min on 16 vCPUs (AMD EPYC).", "PBEsol+U single point, 4 runs (24 atoms, spin-polarised): from 9 s (24 k-points, light settings) to 41 s (36 k-points) on 4 vCPUs, summing to 72 s.", "PBEsol+U single point (24 atoms, 144 k-points, spin-polarised): 12 s on 16 vCPUs (AMD EPYC).", "PBEsol+U search for the lowest filling of the orbitals, 2 runs (24 atoms, 12 k-points, spin-polarised, light settings): 17 to 22 s each on 4 vCPUs.", "PBEsol+U relaxation (24 atoms, 36 k-points, spin-polarised, 6 steps): 12 s on 16 vCPUs (AMD EPYC).", "PBEsol+U single point with band energies, 2 runs (24 atoms, 144 k-points, spin-polarised): 11 s (bands at 15 k-points) and 33 s (bands at 72 k-points) on 16 vCPUs.", "PBEsol+U DFPT Γ-point phonons, permittivity and Born charges with their ground state (24 atoms, 36 k-points, spin-polarised): 13 min on 16 vCPUs (AMD EPYC).", "Together these used 16 vCPU-hours."]}}